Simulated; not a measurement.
{"formula": "BiAuO2", "space_group": "P2_1/m", "property": "electronic permittivity and Born charges", "method": {"name": "HSE06 perturbation theory, with the ions held, on the structure from r²SCAN", "program": "dft", "known_error": "In our tests of HSE06 on 19 crystals without moments, the electronic permittivity was typically 2% from the measured one, and at worst 35% too low."}, "notes": ["Those differ slightly, which adds to the error of any difference between the runs, and can by itself fail a check.", "The indices and the reflectance, at normal incidence, hold well below the gap and above the vibrations, and the polarisability is by Clausius and Mossotti's relation. A single permittivity is a mean over directions, and the single index and the reflectance follow from the mean electronic permittivity. The principal indices are listed lowest first, and the birefringence is their spread.", "Tensors have x along a and y in the plane of a and b, and a Born tensor is that of the atom at its site's listed position, with a row for each direction of the field. An element's sites are numbered in the structure's order.", "The structure's stability wasn't tested in HSE06.", "The values leave out spin–orbit coupling.", "The remaining notes are on the crystal's structure and ground state.", "In our tests on compounds of Rh, Ir, Pd, Pt or Au with oxygen or a halogen, the gap in r²SCAN was typically 30 to 50% narrower than HSE06's, which may itself be too wide.", "With spin–orbit coupling a gap in r²SCAN is usually too narrow, so it needn't be nearer the real one than the gap without."], "caution": "Some of these results are doubtful; see the notes after them.", "values": {"electronic_permittivity": 6.1, "refractive_index": 2.47, "principal_refractive_indices": [2.355, 2.519, 2.535], "birefringence": 0.18, "reflectance_below_the_gap": 0.18, "electronic_polarisability_Å3_per_formula_unit": 10.5, "electronic_permittivity_tensor": [[5.59, 0, -0.19], [0, 6.43, 0], [-0.19, 0, 6.3]], "born_charges_e": [{"site": "Bi", "mean": 4.49, "tensor": [[3.45, 0, -0.98], [0, 5.33, 0], [-0.89, 0, 4.68]]}, {"site": "Au", "mean": 0.53, "tensor": [[1.91, 0, 0.74], [0, -0.23, 0], [0.65, 0, -0.1]]}, {"site": "O1", "mean": -2.49, "tensor": [[-2.72, 0, 0.13], [0, -2.85, 0], [0.18, 0, -1.89]]}, {"site": "O2", "mean": -2.53, "tensor": [[-2.65, 0, 0.11], [0, -2.25, 0], [0.05, 0, -2.7]]}]}, "structure": {"cell": {"a": 6.435, "b": 3.612, "c": 6.717, "beta": 116.11}, "sites": [["Bi", "2e", 0.0695, 0.25, 0.2657], ["Au", "2e", 0.4706, 0.25, 0.8115], ["O", "2e", 0.1215, 0.25, 0.6925], ["O", "2e", 0.8172, 0.25, 0.9171]], "relaxed_in": "r²SCAN", "starting_structure": "a calculated one from the Materials Project"}, "ground_state": {"method": "r²SCAN", "program": "dft", "energy_above_hull_meV_per_atom": 49, "magnetic_order": "none"}, "notes_on_the_results": {"notes": ["The field's k-mesh was a little too coarse. So HSE06's response is corrected by two thirds of the change that r²SCAN shows from that mesh to a converged one, since HSE06's electronic permittivity changed by about that share in our tests. Uncorrected, the mean electronic permittivity is 5.92.", "Light that passes straight through the layers has indices of 2.364 and 2.535, which differ by 0.172.", "Where the gap without exact exchange is narrow or closed, as it is here, HSE06's electronic permittivity can be far off. In our test on PbS, as HSE06 relaxed it, it was 24% too low.", "The remaining notes are on the crystal's structure and ground state.", "Learned potentials relaxed some other structures of this formula and put them higher, and DFT didn't calculate them, so one may still be lower."]}, "run_times": {"this_property": ["HSE06 single point (8 atoms, 32 k-points): 10 s on 16 vCPUs (Intel Xeon).", "HSE06 DFPT permittivity and Born charges with their ground state (8 atoms, 32 k-points): 3.1 min on 16 vCPUs (Intel Xeon).", "r²SCAN DFPT permittivity and Born charges with their ground state (8 atoms, 32 k-points): 2.2 min on 4 vCPUs (Intel Xeon).", "r²SCAN DFPT permittivity and Born charges with their ground state (8 atoms, 120 k-points, further k-points of its own for the field's response): 72 s on 4 vCPUs (Intel Xeon).", "Together these used 66 vCPU-minutes."]}}